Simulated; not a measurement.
{"material": "amorphous Mg₂Y₂O₅ on 4H-SiC", "family": "amorphous insulators on GaN and silicon carbide", "design": {"channel": "4H-SiC", "host": "Y", "guest": "Mg", "share": 0.5, "nitrogen": 0}, "what": "one periodic stack of amorphous Mg₂Y₂O₅ and 4H-SiC(0001), with two interfaces", "formula": "Mg22Y22C120H24O67Si120", "method": "Quenched from the melt with the learned potential PET-MAD, and partly relaxed in r²SCAN with the channel's inner planes held. The barriers use this stack's line-up, HSE06 edges for the channel, and dielectric-dependent PBE0 edges for the vibrating glass. The channel is two mirrored halves, whose backs are capped with hydrogen and face each other across a gap.", "check_against_measurements": {"summary": "Barriers for holes were compared with 18 photoemission values from three groups, mostly of simple oxides on GaN. A change of insulator within one group's values was 0.63 eV off, against 1.03 eV for predicting no change, but among the metal oxides alone it was hardly better than predicting no change. Barriers for electrons failed the same check (1.6 eV off, no better than no change), and oxynitrides, the interface's own dipole and the other properties are unchecked.", "properties": {"barrier for holes": {"bar": "missed, with an error in a change of 0.63 eV, where 0.5 was allowed and predicting no change gives 1.03", "least_change_taken_as_resolved": "0.65 eV"}}, "failed": {"barrier for electrons": "an error in a change of 1.63 eV, against a bar of 0.50 and 1.60 for predicting no change"}}, "known_limit": "Against 12 measured cases on GaN and SiC, ten of this method's conduction edges were within about 0.8 eV, as often high as low. MgO's was about 3 eV too low, and that of an oxide of Al and Ti 1.5 eV too high. So a change in the barrier for electrons between insulators was no better than predicting none.", "caveats": ["By our own rule, a cell is partly crystallised if its cations' strongest Bragg peak is over half a perfect crystal's. Glassy ones have 0.15 to 0.4 of it, and some lie between.", "The hybrid's gaps of these glasses can miss those of real films by about 2 eV either way. Silica's is 9.9 eV against a measured 8.9 (Afanas'ev and Stesmans, 2000), and MgO's barriers on GaN are 2.3 eV for holes and 0.1 for electrons, against a measured 1.2 and 2.8 (Supardan and colleagues, 2019)."], "quench_ps": 13.8, "partly_crystallised": false, "strongest_bragg_peak_of_the_cations": 0.302, "barriers_ev": {"electrons": -0.522, "holes": 3.053}, "r2scan_gap_at_one_k_point_ev": 1.881, "largest_force_left_ev_angstrom": 0.123, "structure_from_learned_potential": {"lattice_angstrom": [[9.228, 5.328, 0.0], [-9.228, 5.328, 0.0], [0.0, 0.0, 45.892]], "sites_fractional": [["Si", 0.9979, 0.5031, 0.5984], ["Si", 0.165, 0.8322, 0.5969], ["Si", 0.0036, 0.0001, 0.5986], ["Si", 0.1607, 0.3333, 0.5962], ["Si", 0.3282, 0.6629, 0.5987], ["Si", 0.3326, 0.168, 0.5971], ["Si", 0.4959, 0.4991, 0.5961], ["Si", 0.6688, 0.8328, 0.597], ["Si", 0.4996, 0.9981, 0.5981], ["Si", 0.6647, 0.3361, 0.5988], ["Si", 0.8326, 0.6661, 0.5954], ["Si", 0.8323, 0.1689, 0.5979], ["C", 0.1653, 0.6661, 0.5837], ["C", 0.3339, 0.0003, 0.5843], ["C", 0.166, 0.1674, 0.5836], ["C", 0.3297, 0.499, 0.5832], ["C", 0.4997, 0.8315, 0.5846], ["C", 0.4986, 0.3338, 0.5835], ["C", 0.6646, 0.6663, 0.5832], ["C", 0.8347, 0.0017, 0.5847], ["C", 0.6649, 0.1666, 0.5846], ["C", 0.8318, 0.4991, 0.5833], ["C", 0.0001, 0.8342, 0.583], ["C", 0.9953, 0.3347, 0.5836], ["Si", 0.1662, 0.6663, 0.5426], ["Si", 0.3336, 0.0001, 0.5426], ["Si", 0.1665, 0.1666, 0.5425], ["Si", 0.3326, 0.5, 0.5423], ["Si", 0.4998, 0.833, 0.5428], ["Si", 0.4998, 0.3333, 0.5424], ["Si", 0.6661, 0.6667, 0.542], ["Si", 0.8337, 0.0005, 0.5428], ["Si", 0.6664, 0.1667, 0.5429], ["Si", 0.8332, 0.4994, 0.5424], ["Si", 0.0003, 0.8338, 0.5422], ["Si", 0.9987, 0.3337, 0.5424], ["C", 0.1667, 0.5, 0.5287], ["C", 0.3333, 0.8333, 0.5287], ["C", 0.1667, 1.0, 0.5287], ["C", 0.3333, 0.3333, 0.5287], ["C", 0.5, 0.6667, 0.5287], ["C", 0.5, 0.1667, 0.5287], ["C", 0.6667, 0.5, 0.5287], ["C", 0.8333, 0.8333, 0.5287], ["C", 0.6667, 1.0, 0.5287], ["C", 0.8333, 0.3333, 0.5287], ["C", 0.0, 0.6667, 0.5287], ["C", 0.0, 0.1667, 0.5287], ["Si", 0.1667, 0.5, 0.4874], ["Si", 0.3333, 0.8333, 0.4874], ["Si", 0.1667, 1.0, 0.4874], ["Si", 0.3333, 0.3333, 0.4874], ["Si", 0.5, 0.6667, 0.4874], ["Si", 0.5, 0.1667, 0.4874], ["Si", 0.6667, 0.5, 0.4874], ["Si", 0.8333, 0.8333, 0.4874], ["Si", 0.6667, 1.0, 0.4874], ["Si", 0.8333, 0.3333, 0.4874], ["Si", 0.0, 0.6667, 0.4874], ["Si", 0.0, 0.1667, 0.4874], ["C", 0.1667, 0.6667, 0.4737], ["C", 0.3333, 0.0, 0.4737], ["C", 0.1667, 0.1667, 0.4737], ["C", 0.3333, 0.5, 0.4737], ["C", 0.5, 0.8333, 0.4737], ["C", 0.5, 0.3333, 0.4737], ["C", 0.6667, 0.6667, 0.4737], ["C", 0.8333, 0.0, 0.4737], ["C", 0.6667, 0.1667, 0.4737], ["C", 0.8333, 0.5, 0.4737], ["C", 0.0, 0.8333, 0.4737], ["C", 0.0, 0.3333, 0.4737], ["Si", 0.1667, 0.6667, 0.4325], ["Si", 0.3333, 0.0, 0.4325], ["Si", 0.1667, 0.1667, 0.4325], ["Si", 0.3333, 0.5, 0.4325], ["Si", 0.5, 0.8333, 0.4325], ["Si", 0.5, 0.3333, 0.4325], ["Si", 0.6667, 0.6667, 0.4325], ["Si", 0.8333, 0.0, 0.4325], ["Si", 0.6667, 0.1667, 0.4325], ["Si", 0.8333, 0.5, 0.4325], ["Si", 0.0, 0.8333, 0.4325], ["Si", 0.0, 0.3333, 0.4325], ["C", 1.0, 0.5, 0.419], ["C", 0.1667, 0.8333, 0.419], ["C", 0.0, 0.0, 0.419], ["C", 0.1667, 0.3333, 0.419], ["C", 0.3333, 0.6667, 0.419], ["C", 0.3333, 0.1667, 0.419], ["C", 0.5, 0.5, 0.419], ["C", 0.6667, 0.8333, 0.419], ["C", 0.5, 1.0, 0.419], ["C", 0.6667, 0.3333, 0.419], ["C", 0.8333, 0.6667, 0.419], ["C", 0.8333, 0.1667, 0.419], ["Si", 1.0, 0.5, 0.3777], ["Si", 0.1667, 0.8333, 0.3777], ["Si", 0.0, 0.0, 0.3777], ["Si", 0.1667, 0.3333, 0.3777], ["Si", 0.3333, 0.6667, 0.3777], ["Si", 0.3333, 0.1667, 0.3777], ["Si", 0.5, 0.5, 0.3777], ["Si", 0.6667, 0.8333, 0.3777], ["Si", 0.5, 1.0, 0.3777], ["Si", 0.6667, 0.3333, 0.3777], ["Si", 0.8333, 0.6667, 0.3777], ["Si", 0.8333, 0.1667, 0.3777], ["C", 0.1667, 0.6667, 0.3639], ["C", 0.3333, 0.0, 0.3639], ["C", 0.1667, 0.1667, 0.3639], ["C", 0.3333, 0.5, 0.3639], ["C", 0.5, 0.8333, 0.3639], ["C", 0.5, 0.3333, 0.3639], ["C", 0.6667, 0.6667, 0.3639], ["C", 0.8333, 0.0, 0.3639], ["C", 0.6667, 0.1667, 0.3639], ["C", 0.8333, 0.5, 0.3639], ["C", 0.0, 0.8333, 0.3639], ["C", 0.0, 0.3333, 0.3639], ["H", 0.1667, 0.6667, 0.3406], ["H", 0.3333, 0.0, 0.3406], ["H", 0.1667, 0.1667, 0.3406], ["H", 0.3333, 0.5, 0.3406], ["H", 0.5, 0.8333, 0.3406], ["H", 0.5, 0.3333, 0.3406], ["H", 0.6667, 0.6667, 0.3406], ["H", 0.8333, 0.0, 0.3406], ["H", 0.6667, 0.1667, 0.3406], ["H", 0.8333, 0.5, 0.3406], ["H", 0.0, 0.8333, 0.3406], ["H", 0.0, 0.3333, 0.3406], ["Si", 0.9995, 0.5026, 0.0005], ["Si", 0.1673, 0.8353, 0.9973], ["Si", 0.0018, 0.0018, 0.0003], ["Si", 0.1707, 0.3396, 0.0009], ["Si", 0.3362, 0.6703, 0.9987], ["Si", 0.3336, 0.1695, 0.0006], ["Si", 0.5037, 0.5069, 0.0015], ["Si", 0.6691, 0.836, 0.9992], ["Si", 0.4983, 0.0024, 0.9983], ["Si", 0.6688, 0.3361, 0.9989], ["Si", 0.8341, 0.6695, 0.999], ["Si", 0.8383, 0.1694, 0.0002], ["C", 0.1687, 0.6696, 0.0127], ["C", 0.3331, 0.0013, 0.0132], ["C", 0.1673, 0.1698, 0.0138], ["C", 0.336, 0.505, 0.0143], ["C", 0.5017, 0.8371, 0.0123], ["C", 0.5026, 0.3365, 0.0134], ["C", 0.6708, 0.6717, 0.0141], ["C", 0.8348, 0.0015, 0.0137], ["C", 0.6681, 0.1685, 0.0124], ["C", 0.8326, 0.5024, 0.0132], ["C", 0.0012, 0.8343, 0.0128], ["C", 0.0017, 0.3366, 0.0142], ["Si", 0.1674, 0.6676, 0.0542], ["Si", 0.3331, 0.9996, 0.0544], ["Si", 0.1666, 0.167, 0.055], ["Si", 0.3336, 0.5011, 0.0551], ["Si", 0.5001, 0.834, 0.0542], ["Si", 0.5007, 0.3337, 0.0547], ["Si", 0.6679, 0.6679, 0.0549], ["Si", 0.8333, 0.9999, 0.0548], ["Si", 0.6666, 0.1668, 0.0543], ["Si", 0.8329, 0.5004, 0.0546], ["Si", 0.0003, 0.8332, 0.0544], ["Si", 0.0002, 0.3339, 0.0551], ["C", 0.1667, 0.5, 0.0685], ["C", 0.3333, 0.8333, 0.0685], ["C", 0.1667, 1.0, 0.0685], ["C", 0.3333, 0.3333, 0.0685], ["C", 0.5, 0.6667, 0.0685], ["C", 0.5, 0.1667, 0.0685], ["C", 0.6667, 0.5, 0.0685], ["C", 0.8333, 0.8333, 0.0685], ["C", 0.6667, 1.0, 0.0685], ["C", 0.8333, 0.3333, 0.0685], ["C", 0.0, 0.6667, 0.0685], ["C", 0.0, 0.1667, 0.0685], ["Si", 0.1667, 0.5, 0.1097], ["Si", 0.3333, 0.8333, 0.1097], ["Si", 0.1667, 1.0, 0.1097], ["Si", 0.3333, 0.3333, 0.1097], ["Si", 0.5, 0.6667, 0.1097], ["Si", 0.5, 0.1667, 0.1097], ["Si", 0.6667, 0.5, 0.1097], ["Si", 0.8333, 0.8333, 0.1097], ["Si", 0.6667, 1.0, 0.1097], ["Si", 0.8333, 0.3333, 0.1097], ["Si", 0.0, 0.6667, 0.1097], ["Si", 0.0, 0.1667, 0.1097], ["C", 0.1667, 0.6667, 0.1235], ["C", 0.3333, 0.0, 0.1235], ["C", 0.1667, 0.1667, 0.1235], ["C", 0.3333, 0.5, 0.1235], ["C", 0.5, 0.8333, 0.1235], ["C", 0.5, 0.3333, 0.1235], ["C", 0.6667, 0.6667, 0.1235], ["C", 0.8333, 0.0, 0.1235], ["C", 0.6667, 0.1667, 0.1235], ["C", 0.8333, 0.5, 0.1235], ["C", 0.0, 0.8333, 0.1235], ["C", 0.0, 0.3333, 0.1235], ["Si", 0.1667, 0.6667, 0.1646], ["Si", 0.3333, 0.0, 0.1646], ["Si", 0.1667, 0.1667, 0.1646], ["Si", 0.3333, 0.5, 0.1646], ["Si", 0.5, 0.8333, 0.1646], ["Si", 0.5, 0.3333, 0.1646], ["Si", 0.6667, 0.6667, 0.1646], ["Si", 0.8333, 0.0, 0.1646], ["Si", 0.6667, 0.1667, 0.1646], ["Si", 0.8333, 0.5, 0.1646], ["Si", 0.0, 0.8333, 0.1646], ["Si", 0.0, 0.3333, 0.1646], ["C", 1.0, 0.5, 0.1782], ["C", 0.1667, 0.8333, 0.1782], ["C", 0.0, 0.0, 0.1782], ["C", 0.1667, 0.3333, 0.1782], ["C", 0.3333, 0.6667, 0.1782], ["C", 0.3333, 0.1667, 0.1782], ["C", 0.5, 0.5, 0.1782], ["C", 0.6667, 0.8333, 0.1782], ["C", 0.5, 1.0, 0.1782], ["C", 0.6667, 0.3333, 0.1782], ["C", 0.8333, 0.6667, 0.1782], ["C", 0.8333, 0.1667, 0.1782], ["Si", 1.0, 0.5, 0.2195], ["Si", 0.1667, 0.8333, 0.2195], ["Si", 0.0, 0.0, 0.2195], ["Si", 0.1667, 0.3333, 0.2195], ["Si", 0.3333, 0.6667, 0.2195], ["Si", 0.3333, 0.1667, 0.2195], ["Si", 0.5, 0.5, 0.2195], ["Si", 0.6667, 0.8333, 0.2195], ["Si", 0.5, 1.0, 0.2195], ["Si", 0.6667, 0.3333, 0.2195], ["Si", 0.8333, 0.6667, 0.2195], ["Si", 0.8333, 0.1667, 0.2195], ["C", 0.1667, 0.6667, 0.2332], ["C", 0.3333, 0.0, 0.2332], ["C", 0.1667, 0.1667, 0.2332], ["C", 0.3333, 0.5, 0.2332], ["C", 0.5, 0.8333, 0.2332], ["C", 0.5, 0.3333, 0.2332], ["C", 0.6667, 0.6667, 0.2332], ["C", 0.8333, 0.0, 0.2332], ["C", 0.6667, 0.1667, 0.2332], ["C", 0.8333, 0.5, 0.2332], ["C", 0.0, 0.8333, 0.2332], ["C", 0.0, 0.3333, 0.2332], ["H", 0.1667, 0.6667, 0.2565], ["H", 0.3333, 0.0, 0.2565], ["H", 0.1667, 0.1667, 0.2565], ["H", 0.3333, 0.5, 0.2565], ["H", 0.5, 0.8333, 0.2565], ["H", 0.5, 0.3333, 0.2565], ["H", 0.6667, 0.6667, 0.2565], ["H", 0.8333, 0.0, 0.2565], ["H", 0.6667, 0.1667, 0.2565], ["H", 0.8333, 0.5, 0.2565], ["H", 0.0, 0.8333, 0.2565], ["H", 0.0, 0.3333, 0.2565], ["O", 0.6744, 0.435, 0.9051], ["Y", 0.2702, 0.9675, 0.7364], ["O", 0.8336, 0.1713, 0.635], ["O", 0.3346, 0.1737, 0.9651], ["Y", 0.9314, 0.6273, 0.7281], ["O", 0.7347, 0.0789, 0.7404], ["O", 0.671, 0.3349, 0.9623], ["O", 0.3296, 0.6614, 0.634], ["O", 0.4874, 0.4288, 0.6929], ["O", 0.8007, 0.6944, 0.8429], ["O", 0.0327, 0.1631, 0.9055], ["Mg", 0.5422, 0.5947, 0.7218], ["O", 0.884, 0.7113, 0.6869], ["O", 0.647, 0.7716, 0.9047], ["Y", 0.8985, 0.5327, 0.8263], ["Mg", 0.323, 0.0124, 0.9428], ["O", 0.3883, 0.7216, 0.8613], ["O", 0.8946, 0.619, 0.7828], ["O", 0.4916, 0.4984, 0.6321], ["Mg", 0.9945, 0.6796, 0.6538], ["O", 0.5291, 0.7333, 0.6892], ["O", 0.4508, 0.4093, 0.8543], ["O", 0.1451, 0.3576, 0.6909], ["Mg", 0.0217, 0.18, 0.9467], ["O", 0.4088, 0.8485, 0.7402], ["O", 0.3282, 0.1689, 0.6333], ["Mg", 0.6715, 0.1896, 0.6561], ["Mg", 0.5926, 0.2282, 0.8826], ["Y", 0.7015, 0.1468, 0.8228], ["O", 0.1694, 0.3474, 0.9652], ["Y", 0.3584, 0.5151, 0.8267], ["O", 0.2273, 0.9869, 0.7862], ["Mg", 0.0049, 0.8301, 0.8619], ["Y", 0.4876, 0.3531, 0.9373], ["O", 0.5722, 0.6877, 0.8062], ["Mg", 0.1607, 0.5071, 0.9465], ["Y", 0.8926, 0.5552, 0.9287], ["O", 0.0197, 0.8515, 0.7414], ["Y", 0.2337, 0.2967, 0.7268], ["Mg", 0.8988, 0.2092, 0.7144], ["O", 0.3392, 0.6634, 0.9626], ["Y", 0.6027, 0.3058, 0.7108], ["O", 0.1656, 0.3826, 0.8601], ["Mg", 0.6805, 0.1604, 0.9461], ["Y", 0.1392, 0.1113, 0.8067], ["O", 0.2788, 0.6426, 0.7988], ["Y", 0.3328, 0.8437, 0.8267], ["O", 0.5015, 0.9909, 0.6347], ["O", 0.078, 0.5441, 0.7374], ["O", 0.9965, 0.5037, 0.9649], ["Mg", 0.0034, 0.3595, 0.6577], ["O", 0.3916, 0.1628, 0.9064], ["O", 0.0068, 0.0009, 0.634], ["O", 0.8226, 0.3121, 0.6899], ["Y", 0.2485, 0.2358, 0.8805], ["Mg", 0.8549, 0.0043, 0.7586], ["Mg", 0.2645, 0.5499, 0.8869], ["O", 0.703, 0.1416, 0.9043], ["O", 0.3516, 0.5287, 0.7405], ["Mg", 0.8523, 0.0097, 0.6518], ["O", 0.7797, 0.3334, 0.8555], ["O", 0.8476, 0.1705, 0.9643], ["O", 0.127, 0.0464, 0.8512], ["Y", 0.2775, 0.6556, 0.712], ["O", 0.092, 0.7479, 0.8337], ["O", 0.9987, 0.5113, 0.6344], ["Mg", 0.9911, 0.9239, 0.7013], ["O", 0.194, 0.8011, 0.696], ["Y", 0.6698, 0.6362, 0.6616], ["O", 0.0299, 0.2064, 0.7491], ["Mg", 0.4965, 0.8112, 0.6511], ["O", 0.6697, 0.8271, 0.9634], ["O", 0.5109, 0.1122, 0.6856], ["O", 0.5105, 0.0455, 0.8536], ["Y", 0.3072, 0.9948, 0.6636], ["Mg", 0.7575, 0.8454, 0.8266], ["Y", 0.9454, 0.2826, 0.8827], ["O", 0.1603, 0.8306, 0.6324], ["O", 0.9058, 0.919, 0.7936], ["Mg", 0.0372, 0.8194, 0.7871], ["O", 0.1475, 0.336, 0.6316], ["Mg", 0.4697, 0.7554, 0.7745], ["O", 0.8356, 0.6716, 0.9625], ["Y", 0.6327, 0.5805, 0.8788], ["O", 0.661, 0.3359, 0.6338], ["O", 0.8555, 0.0036, 0.6947], ["Y", 0.1001, 0.4335, 0.7761], ["Y", 0.7157, 0.6601, 0.7764], ["O", 0.4788, 0.1667, 0.7455], ["O", 0.6765, 0.8316, 0.6343], ["O", 0.5105, 0.5195, 0.9662], ["Y", 0.8478, 0.8474, 0.9336], ["O", 0.212, 0.0946, 0.7009], ["O", 0.4957, 0.0134, 0.9622], ["Y", 0.5942, 0.9255, 0.8811], ["O", 0.9034, 0.3513, 0.8021], ["O", 0.7633, 0.0109, 0.8475], ["Mg", 0.5569, 0.043, 0.7572], ["O", 0.9208, 0.742, 0.9014], ["Y", 0.3089, 0.3323, 0.6586], ["Mg", 0.5014, 0.6634, 0.9408], ["O", 0.6614, 0.7868, 0.7474], ["O", 0.5368, 0.9591, 0.796], ["O", 0.1707, 0.8425, 0.962], ["O", 0.2311, 0.3372, 0.7962], ["O", 0.3935, 0.4901, 0.9101], ["O", 0.0692, 0.4905, 0.9076], ["Mg", 0.6532, 0.9046, 0.7145], ["O", 0.9989, 0.0062, 0.9644], ["O", 0.8306, 0.664, 0.6307], ["O", 0.6895, 0.5319, 0.7367]]}, "structure_after_r2scan": {"lattice_angstrom": [[9.228, 5.328, 0.0], [-9.228, 5.328, 0.0], [0.0, 0.0, 45.892]], "sites_fractional": [["Si", 0.9972, 0.4999, 0.598], ["Si", 0.1628, 0.8289, 0.5966], ["Si", 0.003, 0.9981, 0.5985], ["Si", 0.1609, 0.3313, 0.5959], ["Si", 0.3272, 0.6608, 0.5985], ["Si", 0.3319, 0.1649, 0.5968], ["Si", 0.4944, 0.496, 0.5961], ["Si", 0.6673, 0.83, 0.5969], ["Si", 0.4986, 0.9956, 0.5979], ["Si", 0.664, 0.3339, 0.599], ["Si", 0.8313, 0.6641, 0.5951], ["Si", 0.8313, 0.1662, 0.598], ["C", 0.1643, 0.6638, 0.5835], ["C", 0.3324, 0.9974, 0.5843], ["C", 0.1657, 0.1654, 0.5835], ["C", 0.3292, 0.4974, 0.5832], ["C", 0.4988, 0.8295, 0.5845], ["C", 0.4981, 0.3314, 0.5835], ["C", 0.6632, 0.6637, 0.5832], ["C", 0.8336, 0.9994, 0.5848], ["C", 0.6643, 0.1649, 0.5848], ["C", 0.831, 0.4972, 0.5833], ["C", 0.9987, 0.8322, 0.583], ["C", 0.9949, 0.332, 0.5837], ["Si", 0.166, 0.6657, 0.5425], ["Si", 0.3334, 0.9995, 0.5426], ["Si", 0.1665, 0.1662, 0.5424], ["Si", 0.3325, 0.4996, 0.5422], ["Si", 0.4997, 0.8325, 0.5428], ["Si", 0.4998, 0.3329, 0.5424], ["Si", 0.6657, 0.6661, 0.542], ["Si", 0.8335, 0.0001, 0.5428], ["Si", 0.6663, 0.1665, 0.543], ["Si", 0.833, 0.499, 0.5424], ["Si", 0.0001, 0.8334, 0.5422], ["Si", 0.9986, 0.3332, 0.5424], ["C", 0.1667, 0.5, 0.5287], ["C", 0.3333, 0.8333, 0.5287], ["C", 0.1667, 1.0, 0.5287], ["C", 0.3333, 0.3333, 0.5287], ["C", 0.5, 0.6667, 0.5287], ["C", 0.5, 0.1667, 0.5287], ["C", 0.6667, 0.5, 0.5287], ["C", 0.8333, 0.8333, 0.5287], ["C", 0.6667, 1.0, 0.5287], ["C", 0.8333, 0.3333, 0.5287], ["C", 0.0, 0.6667, 0.5287], ["C", 0.0, 0.1667, 0.5287], ["Si", 0.1667, 0.5, 0.4874], ["Si", 0.3333, 0.8333, 0.4874], ["Si", 0.1667, 1.0, 0.4874], ["Si", 0.3333, 0.3333, 0.4874], ["Si", 0.5, 0.6667, 0.4874], ["Si", 0.5, 0.1667, 0.4874], ["Si", 0.6667, 0.5, 0.4874], ["Si", 0.8333, 0.8333, 0.4874], ["Si", 0.6667, 1.0, 0.4874], ["Si", 0.8333, 0.3333, 0.4874], ["Si", 0.0, 0.6667, 0.4874], ["Si", 0.0, 0.1667, 0.4874], ["C", 0.1667, 0.6667, 0.4737], ["C", 0.3333, 0.0, 0.4737], ["C", 0.1667, 0.1667, 0.4737], ["C", 0.3333, 0.5, 0.4737], ["C", 0.5, 0.8333, 0.4737], ["C", 0.5, 0.3333, 0.4737], ["C", 0.6667, 0.6667, 0.4737], ["C", 0.8333, 0.0, 0.4737], ["C", 0.6667, 0.1667, 0.4737], ["C", 0.8333, 0.5, 0.4737], ["C", 0.0, 0.8333, 0.4737], ["C", 0.0, 0.3333, 0.4737], ["Si", 0.1667, 0.6667, 0.4325], ["Si", 0.3333, 0.0, 0.4325], ["Si", 0.1667, 0.1667, 0.4325], ["Si", 0.3333, 0.5, 0.4325], ["Si", 0.5, 0.8333, 0.4325], ["Si", 0.5, 0.3333, 0.4325], ["Si", 0.6667, 0.6667, 0.4325], ["Si", 0.8333, 0.0, 0.4325], ["Si", 0.6667, 0.1667, 0.4325], ["Si", 0.8333, 0.5, 0.4325], ["Si", 0.0, 0.8333, 0.4325], ["Si", 0.0, 0.3333, 0.4325], ["C", 1.0, 0.5, 0.419], ["C", 0.1667, 0.8333, 0.419], ["C", 0.0, 0.0, 0.419], ["C", 0.1667, 0.3333, 0.419], ["C", 0.3333, 0.6667, 0.419], ["C", 0.3333, 0.1667, 0.419], ["C", 0.5, 0.5, 0.419], ["C", 0.6667, 0.8333, 0.419], ["C", 0.5, 1.0, 0.419], ["C", 0.6667, 0.3333, 0.419], ["C", 0.8333, 0.6667, 0.419], ["C", 0.8333, 0.1667, 0.419], ["Si", 1.0, 0.5, 0.3777], ["Si", 0.1667, 0.8333, 0.3777], ["Si", 0.0, 0.0, 0.3777], ["Si", 0.1667, 0.3333, 0.3777], ["Si", 0.3333, 0.6667, 0.3777], ["Si", 0.3333, 0.1667, 0.3777], ["Si", 0.5, 0.5, 0.3777], ["Si", 0.6667, 0.8333, 0.3777], ["Si", 0.5, 1.0, 0.3777], ["Si", 0.6667, 0.3333, 0.3777], ["Si", 0.8333, 0.6667, 0.3777], ["Si", 0.8333, 0.1667, 0.3777], ["C", 0.1667, 0.6667, 0.3639], ["C", 0.3333, 0.0, 0.3639], ["C", 0.1667, 0.1667, 0.3639], ["C", 0.3333, 0.5, 0.3639], ["C", 0.5, 0.8333, 0.3639], ["C", 0.5, 0.3333, 0.3639], ["C", 0.6667, 0.6667, 0.3639], ["C", 0.8333, 0.0, 0.3639], ["C", 0.6667, 0.1667, 0.3639], ["C", 0.8333, 0.5, 0.3639], ["C", 0.0, 0.8333, 0.3639], ["C", 0.0, 0.3333, 0.3639], ["H", 0.1667, 0.6667, 0.3406], ["H", 0.3333, 0.0, 0.3406], ["H", 0.1667, 0.1667, 0.3406], ["H", 0.3333, 0.5, 0.3406], ["H", 0.5, 0.8333, 0.3406], ["H", 0.5, 0.3333, 0.3406], ["H", 0.6667, 0.6667, 0.3406], ["H", 0.8333, 0.0, 0.3406], ["H", 0.6667, 0.1667, 0.3406], ["H", 0.8333, 0.5, 0.3406], ["H", 0.0, 0.8333, 0.3406], ["H", 0.0, 0.3333, 0.3406], ["Si", 0.9998, 0.5015, 0.001], ["Si", 0.167, 0.8336, 0.9976], ["Si", 0.0019, 0.0004, 0.0006], ["Si", 0.1708, 0.3378, 0.0011], ["Si", 0.3368, 0.669, 0.9988], ["Si", 0.3332, 0.168, 0.0008], ["Si", 0.5038, 0.5048, 0.0016], ["Si", 0.6695, 0.8348, 0.9993], ["Si", 0.4986, 0.001, 0.9986], ["Si", 0.6694, 0.3351, 0.9991], ["Si", 0.834, 0.6679, 0.9995], ["Si", 0.8387, 0.1684, 0.0003], ["C", 0.1692, 0.6686, 0.0127], ["C", 0.3332, 0.0002, 0.0132], ["C", 0.1675, 0.1686, 0.014], ["C", 0.3363, 0.5036, 0.0142], ["C", 0.502, 0.8359, 0.0123], ["C", 0.5026, 0.3351, 0.0133], ["C", 0.6704, 0.6701, 0.0141], ["C", 0.835, 0.0006, 0.0138], ["C", 0.6685, 0.1674, 0.0124], ["C", 0.833, 0.5013, 0.0134], ["C", 0.0013, 0.8332, 0.013], ["C", 0.0021, 0.3357, 0.0143], ["Si", 0.1676, 0.6674, 0.0543], ["Si", 0.333, 0.9993, 0.0544], ["Si", 0.1666, 0.1668, 0.055], ["Si", 0.3335, 0.5008, 0.055], ["Si", 0.5001, 0.8337, 0.0542], ["Si", 0.5008, 0.3335, 0.0547], ["Si", 0.6678, 0.6676, 0.0549], ["Si", 0.8332, 0.9997, 0.0548], ["Si", 0.6667, 0.1666, 0.0543], ["Si", 0.8328, 0.5002, 0.0547], ["Si", 0.0002, 0.833, 0.0544], ["Si", 0.0003, 0.3336, 0.0551], ["C", 0.1667, 0.5, 0.0685], ["C", 0.3333, 0.8333, 0.0685], ["C", 0.1667, 1.0, 0.0685], ["C", 0.3333, 0.3333, 0.0685], ["C", 0.5, 0.6667, 0.0685], ["C", 0.5, 0.1667, 0.0685], ["C", 0.6667, 0.5, 0.0685], ["C", 0.8333, 0.8333, 0.0685], ["C", 0.6667, 1.0, 0.0685], ["C", 0.8333, 0.3333, 0.0685], ["C", 0.0, 0.6667, 0.0685], ["C", 0.0, 0.1667, 0.0685], ["Si", 0.1667, 0.5, 0.1097], ["Si", 0.3333, 0.8333, 0.1097], ["Si", 0.1667, 1.0, 0.1097], ["Si", 0.3333, 0.3333, 0.1097], ["Si", 0.5, 0.6667, 0.1097], ["Si", 0.5, 0.1667, 0.1097], ["Si", 0.6667, 0.5, 0.1097], ["Si", 0.8333, 0.8333, 0.1097], ["Si", 0.6667, 1.0, 0.1097], ["Si", 0.8333, 0.3333, 0.1097], ["Si", 0.0, 0.6667, 0.1097], ["Si", 0.0, 0.1667, 0.1097], ["C", 0.1667, 0.6667, 0.1235], ["C", 0.3333, 0.0, 0.1235], ["C", 0.1667, 0.1667, 0.1235], ["C", 0.3333, 0.5, 0.1235], ["C", 0.5, 0.8333, 0.1235], ["C", 0.5, 0.3333, 0.1235], ["C", 0.6667, 0.6667, 0.1235], ["C", 0.8333, 0.0, 0.1235], ["C", 0.6667, 0.1667, 0.1235], ["C", 0.8333, 0.5, 0.1235], ["C", 0.0, 0.8333, 0.1235], ["C", 0.0, 0.3333, 0.1235], ["Si", 0.1667, 0.6667, 0.1646], ["Si", 0.3333, 0.0, 0.1646], ["Si", 0.1667, 0.1667, 0.1646], ["Si", 0.3333, 0.5, 0.1646], ["Si", 0.5, 0.8333, 0.1646], ["Si", 0.5, 0.3333, 0.1646], ["Si", 0.6667, 0.6667, 0.1646], ["Si", 0.8333, 0.0, 0.1646], ["Si", 0.6667, 0.1667, 0.1646], ["Si", 0.8333, 0.5, 0.1646], ["Si", 0.0, 0.8333, 0.1646], ["Si", 0.0, 0.3333, 0.1646], ["C", 1.0, 0.5, 0.1782], ["C", 0.1667, 0.8333, 0.1782], ["C", 0.0, 0.0, 0.1782], ["C", 0.1667, 0.3333, 0.1782], ["C", 0.3333, 0.6667, 0.1782], ["C", 0.3333, 0.1667, 0.1782], ["C", 0.5, 0.5, 0.1782], ["C", 0.6667, 0.8333, 0.1782], ["C", 0.5, 1.0, 0.1782], ["C", 0.6667, 0.3333, 0.1782], ["C", 0.8333, 0.6667, 0.1782], ["C", 0.8333, 0.1667, 0.1782], ["Si", 1.0, 0.5, 0.2195], ["Si", 0.1667, 0.8333, 0.2195], ["Si", 0.0, 0.0, 0.2195], ["Si", 0.1667, 0.3333, 0.2195], ["Si", 0.3333, 0.6667, 0.2195], ["Si", 0.3333, 0.1667, 0.2195], ["Si", 0.5, 0.5, 0.2195], ["Si", 0.6667, 0.8333, 0.2195], ["Si", 0.5, 1.0, 0.2195], ["Si", 0.6667, 0.3333, 0.2195], ["Si", 0.8333, 0.6667, 0.2195], ["Si", 0.8333, 0.1667, 0.2195], ["C", 0.1667, 0.6667, 0.2332], ["C", 0.3333, 0.0, 0.2332], ["C", 0.1667, 0.1667, 0.2332], ["C", 0.3333, 0.5, 0.2332], ["C", 0.5, 0.8333, 0.2332], ["C", 0.5, 0.3333, 0.2332], ["C", 0.6667, 0.6667, 0.2332], ["C", 0.8333, 0.0, 0.2332], ["C", 0.6667, 0.1667, 0.2332], ["C", 0.8333, 0.5, 0.2332], ["C", 0.0, 0.8333, 0.2332], ["C", 0.0, 0.3333, 0.2332], ["H", 0.1667, 0.6667, 0.2565], ["H", 0.3333, 0.0, 0.2565], ["H", 0.1667, 0.1667, 0.2565], ["H", 0.3333, 0.5, 0.2565], ["H", 0.5, 0.8333, 0.2565], ["H", 0.5, 0.3333, 0.2565], ["H", 0.6667, 0.6667, 0.2565], ["H", 0.8333, 0.0, 0.2565], ["H", 0.6667, 0.1667, 0.2565], ["H", 0.8333, 0.5, 0.2565], ["H", 0.0, 0.8333, 0.2565], ["H", 0.0, 0.3333, 0.2565], ["O", 0.6719, 0.4261, 0.9051], ["Y", 0.27, 0.954, 0.7349], ["O", 0.8323, 0.1672, 0.6354], ["O", 0.3332, 0.1704, 0.9652], ["Y", 0.9242, 0.6082, 0.727], ["O", 0.7309, 0.0654, 0.7401], ["O", 0.673, 0.3341, 0.9622], ["O", 0.3279, 0.6591, 0.6337], ["O", 0.4767, 0.4122, 0.6937], ["O", 0.8045, 0.6874, 0.8434], ["O", 0.0305, 0.1502, 0.9058], ["Mg", 0.5364, 0.5796, 0.722], ["O", 0.8795, 0.6955, 0.6865], ["O", 0.6478, 0.7635, 0.9051], ["Y", 0.9074, 0.5269, 0.8271], ["Mg", 0.323, 0.008, 0.9438], ["O", 0.3941, 0.7089, 0.8623], ["O", 0.8942, 0.6144, 0.7837], ["O", 0.4878, 0.4928, 0.6323], ["Mg", 0.99, 0.669, 0.6527], ["O", 0.5242, 0.721, 0.6894], ["O", 0.4517, 0.3963, 0.854], ["O", 0.1345, 0.341, 0.6908], ["Mg", 0.0211, 0.1767, 0.9471], ["O", 0.4067, 0.8345, 0.7409], ["O", 0.3286, 0.1631, 0.633], ["Mg", 0.6687, 0.1845, 0.656], ["Mg", 0.5939, 0.2206, 0.8829], ["Y", 0.7024, 0.137, 0.8233], ["O", 0.17, 0.3443, 0.9653], ["Y", 0.3557, 0.5018, 0.8277], ["O", 0.2173, 0.975, 0.7848], ["Mg", 0.0057, 0.8158, 0.8636], ["Y", 0.4857, 0.3473, 0.9376], ["O", 0.5701, 0.676, 0.8072], ["Mg", 0.1599, 0.5039, 0.9475], ["Y", 0.8865, 0.546, 0.9302], ["O", 0.0158, 0.8356, 0.7389], ["Y", 0.2293, 0.2817, 0.7258], ["Mg", 0.896, 0.2004, 0.7143], ["O", 0.34, 0.661, 0.9625], ["Y", 0.5984, 0.292, 0.7113], ["O", 0.1671, 0.3707, 0.8607], ["Mg", 0.6806, 0.1565, 0.9464], ["Y", 0.139, 0.1008, 0.8076], ["O", 0.278, 0.6312, 0.7996], ["Y", 0.3316, 0.8266, 0.8291], ["O", 0.5004, 0.9872, 0.6345], ["O", 0.0773, 0.5357, 0.7377], ["O", 0.9965, 0.5012, 0.9653], ["Mg", 0.0045, 0.3523, 0.6565], ["O", 0.3901, 0.1526, 0.9067], ["O", 0.0067, 0.9994, 0.6339], ["O", 0.8155, 0.3088, 0.6919], ["Y", 0.2481, 0.2222, 0.881], ["Mg", 0.8521, 0.9954, 0.7585], ["Mg", 0.2658, 0.537, 0.888], ["O", 0.7049, 0.1347, 0.9047], ["O", 0.3456, 0.5115, 0.7408], ["Mg", 0.8497, 0.003, 0.6515], ["O", 0.7808, 0.3246, 0.8555], ["O", 0.8483, 0.1695, 0.9644], ["O", 0.1266, 0.0324, 0.8517], ["Y", 0.2767, 0.6443, 0.7121], ["O", 0.1001, 0.7233, 0.8413], ["O", 0.9958, 0.5033, 0.6341], ["Mg", 0.9874, 0.9104, 0.7], ["O", 0.2, 0.7918, 0.6953], ["Y", 0.6667, 0.6285, 0.661], ["O", 0.0272, 0.1952, 0.749], ["Mg", 0.4946, 0.8057, 0.6511], ["O", 0.6718, 0.8261, 0.9635], ["O", 0.5077, 0.0978, 0.6862], ["O", 0.5115, 0.0335, 0.8542], ["Y", 0.3062, 0.9863, 0.6626], ["Mg", 0.76, 0.8362, 0.8266], ["Y", 0.9461, 0.2724, 0.8829], ["O", 0.1556, 0.8241, 0.6322], ["O", 0.9034, 0.9133, 0.793], ["Mg", 0.0237, 0.8188, 0.7815], ["O", 0.1489, 0.3323, 0.6314], ["Mg", 0.4694, 0.7459, 0.7757], ["O", 0.8339, 0.6673, 0.9629], ["Y", 0.6318, 0.5715, 0.8791], ["O", 0.6598, 0.3326, 0.6341], ["O", 0.8502, 0.9887, 0.6944], ["Y", 0.1038, 0.4235, 0.776], ["Y", 0.7037, 0.6367, 0.7771], ["O", 0.4753, 0.1527, 0.746], ["O", 0.6739, 0.8265, 0.6343], ["O", 0.5116, 0.5153, 0.9662], ["Y", 0.8503, 0.8435, 0.9343], ["O", 0.2073, 0.0796, 0.7002], ["O", 0.4961, 0.0115, 0.9624], ["Y", 0.5981, 0.919, 0.8819], ["O", 0.9082, 0.3421, 0.8026], ["O", 0.7652, 0.0018, 0.8479], ["Mg", 0.5538, 0.029, 0.7577], ["O", 0.9181, 0.7318, 0.9026], ["Y", 0.306, 0.3224, 0.6582], ["Mg", 0.5043, 0.6604, 0.9416], ["O", 0.6572, 0.7702, 0.7479], ["O", 0.5391, 0.9484, 0.7966], ["O", 0.1695, 0.8384, 0.9622], ["O", 0.2302, 0.3261, 0.797], ["O", 0.3982, 0.4799, 0.9098], ["O", 0.0703, 0.4764, 0.9083], ["Mg", 0.65, 0.8903, 0.7148], ["O", 0.9999, 0.0039, 0.9647], ["O", 0.8287, 0.6621, 0.6305], ["O", 0.6835, 0.5145, 0.7371]]}, "definitions": "The barrier for holes is the channel's valence edge less the insulator's, and that for electrons is the insulator's conduction edge less the channel's. By our own rule, the glass's valence edge passes over one filled level for every 20 anions, which in oxides usually puts it 0.2 to 0.7 eV under the highest, and with nitrogen can put it further. Its conduction edge passes over up to as many empty levels that are spread over fewer than ten atoms.", "run_times": ["r²SCAN and HSE06 on the channel's crystal (8 atoms): 8 s on 16 vCPUs (Intel Xeon).", "melt, quench and vibrations of the glass with PET-MAD, 6 runs (108 atoms): 1,428 to 1,977 s each on 4 vCPUs (AMD EPYC).", "r²SCAN relaxation of the glass in the DFT code, 6 runs (108 atoms): 84 to 479 s each on 16 vCPUs (AMD EPYC, Intel Xeon).", "levels of the glass in the DFT code, once with HSE06 and twice with dielectric-dependent PBE0, 6 runs (108 atoms): 195 to 563 s each on 16 vCPUs (AMD EPYC, Intel Xeon).", "melt and quench of the insulator on the channel with PET-MAD, 10 runs (279 atoms): 1,160 to 1,906 s each on 16 vCPUs (AMD EPYC).", "r²SCAN relaxation of the stack in the DFT code, 10 runs (375 atoms): 198 to 315 s each on 16 vCPUs (AMD EPYC, Intel Xeon)."]}